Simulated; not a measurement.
{"formula": "SrAg2NpBr8", "space_group": "P-1", "property": "magnetic ground state among collinear orders", "method": {"name": "r²SCAN+U (U = 1 eV on Np)", "program": "dft", "known_error": "Our tests don't give its error for the magnetic order of a compound of Np or Pu, and it can choose the wrong order, or give one to a crystal that really has none."}, "notes": ["The moments are spins alone, and a site's is that within a sphere whose radius is about 0.4 of its atom's shortest bond.", "A label such as Br3 counts that element's sites, in the structure's order.", "The values with spin–orbit coupling rest on a further run, with no atom moved and the spins started along c. All the others leave it out. A small change in an actinide's spin doesn't show that the coupling matters little.", "The moments on neptunium are the spins alone, without the orbital moment, which opposes the spin and is usually as large or larger. The real moments on neptunium, and their order, may be quite different, or they may vanish."], "caution": "Some of these results are doubtful; see the notes after them.", "structure": {"cell": {"a": 6.923, "b": 7.122, "c": 8.938, "alpha": 71.75, "beta": 89.33, "gamma": 78.31}, "sites": [["Ag", "2i", 0.4898, 0.3209, 0.1874], ["Sr", "1a", 0, 0, 0], ["Np", "1b", 0, 0, 0.5], ["Br", "2i", 0.0898, 0.2608, 0.2075], ["Br", "2i", 0.1262, 0.2225, 0.6699], ["Br", "2i", 0.372, 0.7632, 0.5217], ["Br", "2i", 0.4104, 0.7431, 0.0799]], "relaxed_in": "r²SCAN+U (U = 1 eV on Np)", "starting_structure": "a calculated one from the Alexandria database"}, "values": {"magnetic_order": "antiferromagnetic", "kind_of_order_is_decided_in_this_method": false, "net_moment_μB_per_formula_unit": 0.0, "site_moments_μB": {"Np": [3.0, -3.0], "Br3": [0.04, -0.04]}, "with_spin_orbit": {"sizes_of_spin_moments_μB": {"Np": 2.85}}, "without_it_on_the_same_k_points": {"sizes_of_spin_moments_μB": {"Np": 3.0}}, "list_of_orders": [{"order": "the ground state's order (spins opposed in all of the Np–Np pairs at 6.92 Å, none at 7.12 Å and all at 8.94 Å)", "energy_meV_per_magnetic_atom": -0.3}, {"order": "spins opposed in none of the Np–Np pairs at 6.92 Å, all at 7.12 Å and all at 8.94 Å", "energy_meV_per_magnetic_atom": -0.1}, {"order": "spins opposed in none of the Np–Np pairs at 6.92 Å, all at 7.12 Å and none at 8.94 Å", "energy_meV_per_magnetic_atom": -0.1}, {"order": "spins opposed in all of the Np–Np pairs at 6.92 Å, all at 7.12 Å and none at 8.94 Å", "energy_meV_per_magnetic_atom": 0.0}, {"order": "parallel spins", "energy_meV_per_magnetic_atom": 0}]}, "ground_state": {"method": "r²SCAN+U", "program": "dft", "energy_above_hull_meV_per_atom": 28}, "notes_on_the_results": {"notes": ["By their coarse meshes of k-points, the list's energies can be several meV off.", "The lowest orders that were compared lie within 1 meV per magnetic atom of each other, so in this method the crystal would order only below about 10 K, if at all, unless other pairs of spins couple more strongly.", "The magnetic order is undecided, since the lowest states are too close to rank with confidence. One of them has a net moment of 3.0 μB per formula unit, and the values are for another. Spins are opposed in all of the Np–Np pairs at 6.92 Å and in none at 7.12 Å. The spins form alternating (1 0 −1) layers, 5.4 Å apart. With its spins parallel, the net moment is 3.00 μB per formula unit, which counts the spin outside the spheres too.", "This is the lowest state found from eight collinear starts. The list's distances and energies, per Np, are from rougher runs with fewer k-points, on the structure relaxed from parallel spins. With the full k-points, and relaxed only where that promised a gain, this state lies 0.3 meV per Np below parallel spins. Relaxing this order promised next to no gain, so its structure is the one to which the parallel start relaxed. The list leaves out further states, from 0.0 up.", "The electrons with a U may settle in several states, and this is the lowest that a search found in this cell."]}}